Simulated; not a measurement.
{"formula": "Sr(ClO3)2", "space_group": "Fdd2", "property": "band gap", "method": {"name": "HSE06, without phonons or spin–orbit coupling, but for the values that name the coupling", "program": "dft"}, "notes": ["HSE06's band edges were sought on its k-mesh, at points where the ground state's bands lie at or near their edges, and where its own levels pointed to a narrower gap. So a place that symmetry doesn't fix is usually taken from those bands, and is only rough.", "Coordinates of k are in the reciprocal axes of the conventional cell."], "values": {"band_gap_eV": 7.1, "gap_type": "indirect", "valence_top_at": "Γ", "conduction_bottom_at": "near k = (0.86, 0, 0)", "least_direct_gap_eV": 7.25, "least_direct_gap_at": "Γ", "band_gap_with_spin_orbit_eV": 7.1}, "structure": {"cell": {"a": 11.528, "b": 12.619, "c": 7.466}, "sites": [["Sr", "8a", 0, 0, 0], ["Cl", "16b", 0.0533, 0.2309, 0.6862], ["O", "16b", 0.0116, 0.368, 0.231], ["O", "16b", 0.0407, 0.1927, 0.1297], ["O", "16b", 0.1224, 0.2088, 0.5243]], "relaxed_in": "r²SCAN", "starting_structure": "a calculated one from the Materials Project"}, "ground_state": {"method": "r²SCAN", "program": "dft", "energy_above_hull_meV_per_atom": 115, "band_gap_eV": 5.83, "magnetic_order": "none"}, "notes_on_the_results": {"notes": ["Spin–orbit coupling doesn't change the gap in r²SCAN on this structure, and so is taken not to change HSE06's."], "on_the_method": {"known_error": "In our tests on 19 crystals other than halides to which it gave over 6 eV, HSE06 missed the measured gap, mostly an edge of absorption, by 0.65 eV on average, and was usually too narrow."}}, "run_times": {"this_property": ["HSE06 single point with band energies (18 atoms, 3×3×3 k-mesh, bands at 5 k-points): 25 s on 16 vCPUs (AMD EPYC).", "r²SCAN+SOC single point with band energies (18 atoms, 32 k-points, with a search for the band edges over many further k-points): 48 s on 16 vCPUs (AMD EPYC).", "Together these used 19 vCPU-minutes.", "Of these, the runs added for a study of the band edges with spin–orbit coupling (methods run: r²SCAN+SOC) used 13 vCPU-minutes.", "A calculation may also rest on runs that weren't added for it."]}}